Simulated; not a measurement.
{"formula": "Zn3InGaO6", "space_group": "R3m", "property": "electric field gradients and quadrupole couplings", "method": {"name": "r²SCAN", "program": "dft", "known_error": "In our tests on 74 crystals, 83 quadrupole couplings of various elements lay typically 10% from the measured ones, and within 25% four times in five, though small ones can be far off."}, "notes": ["The gradients are for atoms at rest. Vzz is the tensor's principal value of largest size. A coupling is the size of eQVzz/h, for the isotope's tabulated quadrupole moment Q (Stone, IAEA, INDC(NDS)-0833, 2021). A site's number counts its element's sites in the structure's order.", "Spin–orbit coupling is left out, which can move the gradients at and beside In. In our tests it moved some heavy elements' by next to nothing, and Bi's in Bi₂Se₃ by over half.", "The remaining notes are on the crystal's structure and ground state.", "The gap of an oxide of Zn, Cd, In or tetravalent Sn in r²SCAN is often half the real one."], "structure": {"cell": {"a": 3.288, "c": 41.391}, "sites": [["Zn", "3a", 0, 0, 0], ["Zn", "3a", 0, 0, 0.1243], ["Zn", "3a", 0, 0, 0.5197], ["In", "3a", 0, 0, 0.2599], ["Ga", "3a", 0, 0, 0.3955], ["O", "3a", 0, 0, 0.0624], ["O", "3a", 0, 0, 0.1719], ["O", "3a", 0, 0, 0.3481], ["O", "3a", 0, 0, 0.4431], ["O", "3a", 0, 0, 0.5671], ["O", "3a", 0, 0, 0.9528]], "relaxed_in": "r²SCAN", "starting_structure": "a calculated one from the Materials Project"}, "values": {"sites": {"Zn1": {"Vzz_1e21_V_per_m2": -0.84, "asymmetry": 0.0, "isotope": "67Zn", "quadrupole_coupling_size_MHz": 2.47, "highest_NQR_line_MHz": 0.74}, "Zn2": {"Vzz_1e21_V_per_m2": -0.64, "asymmetry": 0.0, "isotope": "67Zn", "quadrupole_coupling_size_MHz": 1.89, "highest_NQR_line_MHz": 0.567}, "Zn3": {"Vzz_1e21_V_per_m2": 0.0}, "In": {"Vzz_1e21_V_per_m2": 7.05, "asymmetry": 0.0, "isotope": "115In", "quadrupole_coupling_size_MHz": 132, "highest_NQR_line_MHz": 21.9}, "Ga": {"Vzz_1e21_V_per_m2": -4.75, "asymmetry": 0.0, "Vzz_axis": "along c (towards a neighbouring O)", "isotope": "69Ga", "quadrupole_coupling_size_MHz": 19.6, "highest_NQR_line_MHz": 9.82}, "O1": {"Vzz_1e21_V_per_m2": -10.5, "asymmetry": 0.0, "isotope": "17O", "quadrupole_coupling_size_MHz": 6.49, "highest_NQR_line_MHz": 1.95}, "O2": {"Vzz_1e21_V_per_m2": -0.67, "asymmetry": 0.0, "isotope": "17O", "quadrupole_coupling_size_MHz": 0.417, "highest_NQR_line_MHz": 0.125}, "O3": {"Vzz_1e21_V_per_m2": 1.3, "asymmetry": 0.0, "isotope": "17O", "quadrupole_coupling_size_MHz": 0.802, "highest_NQR_line_MHz": 0.241}, "O4": {"Vzz_1e21_V_per_m2": 1.29, "asymmetry": 0.0, "isotope": "17O", "quadrupole_coupling_size_MHz": 0.799, "highest_NQR_line_MHz": 0.24}, "O5": {"Vzz_1e21_V_per_m2": 0.84, "asymmetry": 0.0, "isotope": "17O", "quadrupole_coupling_size_MHz": 0.521, "highest_NQR_line_MHz": 0.156}, "O6": {"Vzz_1e21_V_per_m2": 1.02, "asymmetry": 0.0, "isotope": "17O", "quadrupole_coupling_size_MHz": 0.633, "highest_NQR_line_MHz": 0.19}}}, "ground_state": {"method": "r²SCAN", "program": "dft", "energy_above_hull_meV_per_atom": 14, "magnetic_order": "none"}, "notes_on_the_results": {"notes": ["By Löwdin's projections, Ga's p orbital along the axis of Vzz holds 0.47 electrons, and the two across it 0.42 each on average. These counts move charge from anions to cations, so they compare only between sites with like neighbours, and to about 0.03 electron. So small an imbalance says little about the gradient.", "At Zn3, Vzz is under 0.005 in size, and is counted as zero."]}, "run_times": {"this_property": ["r²SCAN single point with electric field gradients (11 atoms, 361 k-points): 22 s on 4 vCPUs (AMD EPYC).", "r²SCAN single point (11 atoms, 361 k-points): 20 s on 4 vCPUs (AMD EPYC).", "Together these used 2.8 vCPU-minutes."]}}